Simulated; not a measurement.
{"formula": "Sc3In", "space_group": "P6_3/mmc", "property": "sound speeds, the Debye temperature, and rough estimates of the thermal conductivity", "method": {"name": "Christoffel's equation for sound, starting from the crystal as relaxed in RPBE", "program": "dft", "run_in": "RPBE", "by_quantity": ["Debye temperature, longitudinal speed of sound, transverse speed of sound: RPBE, from the elastic constants"], "in_general": "The elastic constants, from strained cells in the ground state's own method, give the speeds and the Debye temperature. Cahill's model gives the conductivity of a glass, and Slack's formula a rough one for the crystal, with no scattering calculated and the anharmonicity guessed from Poisson's ratio. In our test on 51 measured crystals, with r²SCAN's elastic constants, Slack's was typically off by a factor of 2.6, either way. The ground state's own program gives the stresses. Our own scripts fit the elastic constants to them, and apply the published formulas."}, "structure": {"cell": {"a": 6.495, "c": 5.282}, "sites": [["Sc", "6h", 0.8316, 0.6632, 0.25], ["In", "2c", "1/3", "2/3", 0.25]], "relaxed_in": "RPBE", "starting_structure": "a measured one from the Crystallography Open Database"}, "values": {"longitudinal_sound_speed_of_a_polycrystal_in_km/s": 5.02, "shear_sound_speed_of_a_polycrystal_in_km/s": 2.94, "Debye_mean_of_the_sound_speeds_in_km/s": 3.26, "highest_sound_speed_in_any_direction_in_km/s": 5.12, "lowest_sound_speed_in_any_direction_in_km/s": 2.79, "acoustic_impedance_of_a_polycrystal_in_MRayl": 21.6, "Debye_temperature_from_the_elastic_constants_in_K": 335, "least_lattice_thermal_conductivity_at_300_K_by_Cahill's_model_in_W/(m_K)": 0.67, "lattice_thermal_conductivity_at_300_K_by_Slack's_formula_in_W/(m_K)": null}, "notes_on_the_results": {"notes": ["Sound, from the elastic constants by the DFT code's RPBE: in a polycrystal 5.02 km/s lengthwise and 2.94 in shear, from a bulk modulus of 58.6 GPa, a shear modulus of 37.1 GPa and a density of 4.30 g/cm³. Its acoustic impedance is 21.6 MRayl.", "The three waves' speeds in km/s are 4.94, 3.04 and 2.79 along a; 5.12, 3.04 and 3.04 along c. Over all directions they range from 2.79 to 5.12.", "Debye temperature: 335 K, from a mean speed of 3.26 km/s, which is over the single crystal's directions and weights the slowest waves most.", "Cahill's model gives 0.67 W/(m K) at 300 K for the conductivity that its lattice would have as a glass, which is roughly the least that it could have.", "In RPBE it is a metal, whose electrons carry and scatter heat, so Slack's estimate is left out."]}, "run_times": {"this_calculation": ["RPBE relaxation in a fixed cell for the elastic constants, 5 runs (8 atoms, 1,573 k-points, spin-polarised, 3 steps): 23 s to 6.2 min each on 16 vCPUs, summing to 14 min."]}}